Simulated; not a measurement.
{"formula": "Co2RhIr", "space_group": "I-4m2", "property": "Bader charges", "method": {"name": "r²SCAN, with Bader's analysis of the density", "program": "our DFT code", "known_error": "In our tests on over 100 crystals, our DFT code's and VASP's mean charges of an element differed by 0.01 e in the median, and by about 0.3 e at most, in perchlorates, where our DFT code's match a calculation with all the electrons."}, "notes": ["A Bader charge is not an oxidation state: in a salt it's usually smaller, and in an alloy it also counts how the atoms share the space.", "Our own script averages the atoms' charges, and gives any maximum of the density on a bond between two like atoms of a non-metal or metalloid to those atoms.", "Electrons between the atoms, as in an electride, count as an atom's unless the density has a maximum there.", "The values leave out spin–orbit coupling.", "The remaining notes are on the crystal's structure and ground state.", "r²SCAN puts the magnetic metals Cr, Fe and Co too low in energy beside many of their compounds, so one that has been made can seem unstable, most of all where that element is among its competing phases.", "r²SCAN can give a metal moments that are too large, or that the real one lacks, and can choose the wrong order."], "values": {"mean_charges_e": {"Co": 0.38, "Rh": -0.24, "Ir": -0.52}, "mean_basin_volumes_Å3": {"Co": 10.0, "Rh": 14.0, "Ir": 16.2}}, "structure": {"cell": {"a": 3.693, "c": 7.384}, "sites": [["Co", "2a", 0, 0, 0], ["Co", "2c", 0, 0.5, 0.25], ["Rh", "2b", 0, 0, 0.5], ["Ir", "2d", 0, 0.5, 0.75]], "relaxed_in": "r²SCAN", "starting_structure": "a calculated one from the Alexandria database"}, "ground_state": {"method": "r²SCAN", "program": "our DFT code", "energy_above_hull_meV_per_atom": 81, "magnetic_order": "ferromagnetic"}, "notes_on_the_results": {"notes": ["The remaining notes are on the crystal's structure and ground state.", "Another structure of this formula, one built by analogy with a form of Mn₂RhIr, in space group Fm-3m, lies 26 meV per atom below the crystal."]}, "run_times": {"this_property": ["Our DFT code, r²SCAN single point with Bader charges (4 atoms, 4,800 k-points, spin-polarised): 5.4 min on 4 vCPUs (Intel Xeon)."]}}